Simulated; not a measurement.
{"formula": "Zr2Cr4Si3C3", "space_group": "C2/c", "property": "altermagnetism and spin splitting", "method": {"name": "r²SCAN", "program": "dft", "known_error": "Its classing of a given order agreed with a second analysis for all 137 antiferromagnets in our tests, so it is as sure as the calculated order and structure."}, "notes": ["The remaining notes are on the crystal's structure and ground state.", "r²SCAN puts the magnetic metals Cr, Fe and Co too low in energy beside many of their compounds, so one that has been made can seem unstable, most of all where that element is among its competing phases.", "r²SCAN can give a metal moments that are too large, or that the real one lacks, and can choose the wrong order."], "values": {"is_altermagnet": false, "largest_spin_moment_within_a_sphere_μB": 1.23, "best_other_order_less_best_altermagnet_meV_per_magnetic_atom": -44}, "structure": {"cell": {"a": 8.902, "b": 5.146, "c": 12.814, "beta": 103.46}, "sites": [["Zr", "8f", 0.0423, 0.0816, 0.8824], ["Cr", "8f", 0.1102, 0.4108, 0.0819], ["Cr", "8f", 0.2257, 0.4187, 0.4181], ["Si", "4e", 0, 0.4323, 0.25], ["Si", "8f", 0.2413, 0.1564, 0.2498], ["C", "4c", 0.25, 0.25, 0], ["C", "8f", 0.086, 0.2578, 0.4999]], "relaxed_in": "r²SCAN", "starting_structure": "a calculated one from the Open Quantum Materials Database"}, "ground_state": {"method": "r²SCAN", "program": "dft", "energy_above_hull_meV_per_atom": 51, "magnetic_order": "antiferromagnetic"}, "notes_on_the_results": {"notes": ["In the calculated order, spins are opposed in all of the Cr1–Cr1 pairs at 2.68 Å and in all of the Cr2–Cr2 pairs at 2.68 Å. An element's sites are numbered as they come in the structure. The real crystal's pattern can be another.", "It isn't an altermagnet, since an inversion takes one spin's atoms to the other's, which makes the two spins' bands the same at every k-point. Of the orders that were searched, the best altermagnet lies 44 meV per Cr higher. That compares the best order of each sort on the structure and k-points of the search's rougher runs, and so leaves out what each gains by relaxing."]}}